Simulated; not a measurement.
{"formula": "Ba2AgInO4", "space_group": "P4/mmm", "property": "electric field gradients and quadrupole couplings", "method": {"name": "r²SCAN", "program": "dft", "known_error": "In our tests on 74 crystals, 83 quadrupole couplings of various elements lay typically 10% from the measured ones, and within 25% four times in five, though small ones can be far off."}, "notes": ["The gradients are for atoms at rest. Vzz is the tensor's principal value of largest size. A coupling is the size of eQVzz/h, for the isotope's tabulated quadrupole moment Q (Stone, IAEA, INDC(NDS)-0833, 2021). A site's number counts its element's sites in the structure's order.", "Spin–orbit coupling is left out, which can move the gradients at and beside In. In our tests it moved some heavy elements' by next to nothing, and Bi's in Bi₂Se₃ by over half.", "The remaining notes are on the crystal's structure and ground state.", "r²SCAN puts Cu's and Ag's filled d levels too high, so such a compound's gap is typically 0.8 to 1.5 eV too narrow, and can close."], "values": {"sites": {"Ag": {"Vzz_1e21_V_per_m2": -24.0, "asymmetry": 0.0}, "Ba": {"Vzz_1e21_V_per_m2": 11.9, "asymmetry": 0.0, "isotope": "137Ba", "quadrupole_coupling_size_MHz": 67.9, "highest_NQR_line_MHz": 33.9}, "In": {"Vzz_1e21_V_per_m2": 16.2, "asymmetry": 0.0, "Vzz_axis": "along c (towards a neighbouring O)", "isotope": "115In", "quadrupole_coupling_size_MHz": 302, "highest_NQR_line_MHz": 50.4}, "O1": {"Vzz_1e21_V_per_m2": 6.55, "asymmetry": 0.02, "isotope": "17O", "quadrupole_coupling_size_MHz": 4.05, "highest_NQR_line_MHz": 1.22}, "O2": {"Vzz_1e21_V_per_m2": 9.78, "asymmetry": 0.0, "isotope": "17O", "quadrupole_coupling_size_MHz": 6.05, "highest_NQR_line_MHz": 1.82}}}, "structure": {"cell": {"a": 4.161, "c": 8.592}, "sites": [["Ag", "1a", 0, 0, 0], ["Ba", "2h", 0.5, 0.5, 0.2795], ["In", "1b", 0, 0, 0.5], ["O", "2e", 0, 0.5, 0.5], ["O", "2g", 0, 0, 0.2347]], "relaxed_in": "r²SCAN", "starting_structure": "a calculated one, made by putting other elements into a structure from the Materials Project or the Crystallography Open Database and relaxing it with the learned potential PET-OMat"}, "ground_state": {"method": "r²SCAN", "program": "dft", "energy_above_hull_meV_per_atom": 14, "magnetic_order": "none"}, "notes_on_the_results": {"notes": ["By Löwdin's projections, In's p orbital along the axis of Vzz holds 0.40 electrons, and the two across it 0.44 each on average. These counts move charge from anions to cations, so they compare only between sites with like neighbours, and to about 0.03 electron. In our tests an imbalance of under 0.2 electron followed the gradient poorly."]}, "run_times": {"this_property": ["r²SCAN single point with electric field gradients (8 atoms, 294 k-points): 9 s on 4 vCPUs (AMD EPYC).", "r²SCAN single point (8 atoms, 294 k-points): 10 s on 4 vCPUs (AMD EPYC).", "Together these used 76 vCPU-seconds."]}}